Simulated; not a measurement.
{"step": "CH3N(CH)CH2* → CH3NCH2* + CH*", "face": "Pt(111)", "about": "Part of a network of reactions for the thermal atomic layer deposition of Pt on itself. The slab was cut from the crystal at rev-vdW-DF2's lattice (a = 3.954 Å), and is 6.8 Å thick, with its lowest 50% of atoms held. In rev-vdW-DF2's tests of this slab with Cl, CO and an adatom, a finer k-mesh than the energies' moved an energy of adsorption by up to 0.02 eV (1.5%), a wider cell (where the site was the same) by 0.03 eV (1.7%), and more held layers by 0.04 eV (2.7%), where the percentages are of those energies' mean size.", "method": "Plane-wave PAW DFT in our DFT code. rev-vdW-DF2 made the structures and vibrations, from starts that learned potentials proposed, and r²SCAN+rVV10, optB88-vdW and RPBE are single points on those structures. optB88-vdW is close kin to rev-vdW-DF2, so their agreement shows little, and RPBE has no dispersion, so it binds large fragments too weakly. A star marks what is adsorbed. Each fragment is alone in its cell on a clean face, where a film that grows is crowded and rough. Energies are electronic, with no zero-point energy unless they say so. The slab is Pt76, with its lowest 38 atoms held, in a cell of 1.29 nm² by 25 Å, with a dipole correction. Its k-mesh is 2×2 shifted for structures and 3×3 shifted for energies, which are extrapolated from a Gaussian smearing of 0.2 eV. Each energy had a search for lower electronic states. rev-vdW-DF2's also tested for a magnet, and the other methods have spin only where it found one. Wavenumbers are with the slab held still, so by the reduced mass the stretch of a bond to one of its atoms is too low, by up to about half where that atom is much the lighter. Reactants and products are each at their lowest found, and apart, from runs that aren't among those timed here. Atoms count as bonded within 1.22 times the sum of their covalent radii plus 0.1 Å, and hollows of different stacking aren't told apart.", "search": "The learned potential PET-MAD began 18 scans and 40 guesses with the bonds half made, and refined the lowest, which it also tried at 24 other places. Another learned potential climbed from 32 copies of the lowest tops. DFT tried 2 of the lowest paths, and a lower one may exist. Moves between sites and conformers are taken to be faster than the step. One calculator jumped between all these structures, which is the likely cause of any warning on its trajectory's energy.", "known_errors": ["Against 15 barriers of small molecules on Ru, Rh, Ir and NiAl, derived from measurements (three are those of functionals that match molecular beams, one of them RPBE), the mean absolute error was 0.41 eV (46% of the mean size) in rev-vdW-DF2, 0.50 (55%) in r²SCAN+rVV10, 0.35 (39%) in optB88-vdW and 0.16 (18%) in RPBE. On average rev-vdW-DF2 put the 7 from the gas 0.56 eV (77%) too low, the 5 splittings on the surface 0.29 eV (31%) too low and the 3 recombinations 0.28 eV (22%) too high. In rev-vdW-DF2, 29 differences between them of over 0.2 eV (0.87 on average) were 58% off, and 86% had the right sign. So rev-vdW-DF2 missed our pass mark (0.2 eV and 25%, with differences under 50% off and 85% right in sign). RPBE met it. Trends between faces are barely tested. No measured case had a halogen, a precursor or a large ligand, or was on Mo or a silicide.", "A random 162 steps were searched again on PET-MAD alone, about three times as hard and from another seed. In rev-vdW-DF2 its top was over 0.1 eV lower (about 14% of a typical barrier) in 24, and that much higher in 11. Only 10 of the lower ones were converged saddles that lead to the products, and those were at most 0.5 eV lower.", "As a test of the program alone, VASP made r²SCAN+rVV10 single points on the same structures for 1099 steps of smaller fragments without spin. Its barriers differed from our DFT code's by a mean 0.004 eV (0.6% of their mean size), and by at most 0.03."], "outcome": "The top is a saddle that was converged on DFT's forces, with a negative curvature along its mode. DFT relaxations from its two sides gave the structures before and after it. Those could stop at 0.05 eV/Å, so either may be a shelf and no true minimum.", "top_above_the_reactants_eV": {"rev-vdW-DF2": 1.31, "r²SCAN+rVV10": 1.26, "optB88-vdW": 1.36, "RPBE": 1.6, "range": "0.34 eV, 25% of their mean size (0.10 eV without RPBE)"}, "reaction_energy_eV": {"rev-vdW-DF2": -0.15, "r²SCAN+rVV10": -0.37, "optB88-vdW": -0.06, "RPBE": 0.21, "range": "0.58 eV, 294% of their mean size (0.31 eV without RPBE)", "signs": "differ, but only by RPBE's"}, "rates": {"about": "By transition-state theory, at kT/h over the highest in free energy of the top and the two sides, with no tunnelling, diffusion or count of equivalent paths. Where two fragments meet, a constant is per site, and is to be multiplied by both coverages. The adsorbate's atoms vibrate harmonically on a rigid slab, with imaginary modes and those under 50 cm⁻¹ raised to that, which understates the entropy of what is loosely bound.", "°C": [200, 300, 400], "forward": {"rev-vdW-DF2_zero_point_change_to_the_top_eV": -0.14, "rev-vdW-DF2_prefactor_over_the_top_at_300_°C_per_s": "2.7e+12", "log10_rate_constant_per_s": {"rev-vdW-DF2": [-0.1, 2.2, 3.8], "r²SCAN+rVV10": [0.4, 2.6, 4.1], "optB88-vdW": [-0.5, 1.8, 3.4], "RPBE": [-3.1, -0.3, 1.6], "range": [3.5, 2.9, 2.5], "range_without_RPBE": [0.9, 0.8, 0.7]}}, "backward": {"rev-vdW-DF2_zero_point_change_to_the_top_eV": -0.06, "rev-vdW-DF2_prefactor_over_the_top_at_300_°C_per_s": "2.6e+13", "log10_rate_constant_per_s": {"rev-vdW-DF2": [-1.7, 1.0, 2.9], "r²SCAN+rVV10": [-3.4, -0.4, 1.7], "optB88-vdW": [-1.1, 1.5, 3.3], "RPBE": [-0.8, 1.7, 3.5], "range": [2.6, 2.1, 1.8], "range_without_RPBE": [2.3, 1.9, 1.6]}}}, "in_rev-vdW-DF2": {"apart": {"CH3N(CH)CH2*": "C to 1 Pt (×2)", "CH3NCH2*": "C to 1 Pt; N to 2 Pt", "CH*": "C to 3 Pt"}, "along_the_path": {"before": {"eV_against_the_top_on_the_structures_mesh": -1.17, "parting_C1–N3_Å": 1.48, "bonded": "C to 2 Pt; N to 1 Pt; C to 1 Pt"}, "top": {"eV_against_the_top_on_the_structures_mesh": 0.0, "parting_C1–N3_Å": 2.37, "bonded": "C to 2 Pt; N to 1 Pt; C to 1 Pt"}, "after": {"eV_against_the_top_on_the_structures_mesh": -0.81, "parting_C1–N3_Å": 3.62, "bonded": "C to 3 Pt; N to 1 Pt; C to 1 Pt"}}, "at_the_top": {"bonds_to_the_slab_Å": {"C1–Pt(s)": [1.92, 1.93], "N3–Pt(s)": [2.03], "C4–Pt(s)": [2.1]}, "own_bonds_Å": {"N3–C4": 1.43, "N3–C7": 1.46}, "bader_charge_e": -0.13, "bader_charges_e": {"C1": -0.15, "N3": -0.86, "C4": 0.27, "C7": 0.32}, "work_function_eV": {"clean": 5.95, "with_it": 5.09}, "d_band_centre_of_the_bonded_atoms_when_clean_eV": -2.18, "largest_move_of_a_slab_atom_Å": 0.2, "wavenumbers_cm-1": "214i 88 136 182 220 267 312 397 560 584 592 651 693 797 892 1022 1049 1069 1147 1169 1373 1395 1414 1421 2873 2897 2942 2965 3020 3032", "structure_Å": "C1 0.00 0.00 1.39; H2 -0.15 -0.01 2.48; N3 2.16 0.75 2.01; C4 2.09 2.18 2.09; H5 2.95 2.61 2.65; H6 1.13 2.54 2.48; C7 3.00 0.10 3.00; H8 4.06 0.41 2.90; H9 2.65 0.36 4.01; H10 2.95 -0.99 2.87; Pt(s) 0.13 -1.49 0.19; Pt(s) -0.30 1.38 0.08; Pt(s) 2.49 0.24 0.07; Pt(s) 2.07 2.97 0.15"}}, "run_times": ["a search for a fragment's poses with the learned potential PET-MAD (86 atoms): 624 s on 16 vCPUs (AMD EPYC).", "a search for a step's saddles with the learned potential PET-MAD (86 atoms): 1,284 s on 16 vCPUs (AMD EPYC).", "rev-vdW-DF2 search for a saddle and its ends in our DFT code, with the learned potential PET-MAD choosing the steps (86 atoms): 1,082 s on 16 vCPUs (AMD EPYC).", "rev-vdW-DF2 relaxation of a slab in our DFT code (76 atoms): 85 s on 16 vCPUs (Intel Xeon).", "rev-vdW-DF2 single point on a slab in our DFT code, with a search for lower electronic states, 3 runs (76 to 86 atoms): 26 to 572 s each on 16 vCPUs (AMD EPYC).", "r²SCAN+rVV10 single point on a slab in our DFT code, with a search for lower electronic states, 2 runs (76 to 86 atoms): 201 to 275 s each on 16 vCPUs (AMD EPYC).", "optB88-vdW single point on a slab in our DFT code, with a search for lower electronic states, 2 runs (76 to 86 atoms): 82 to 106 s each on 16 vCPUs (AMD EPYC).", "RPBE single point on a slab in our DFT code, with a search for lower electronic states, 2 runs (76 to 86 atoms): 73 to 88 s each on 16 vCPUs (AMD EPYC, Intel Xeon).", "searches for saddles and their ends with a learned potential, and not DFT (86 atoms): 28 s on one shared H100.", "rev-vdW-DF2 force constants of an adsorbate by finite differences in our DFT code, 2 runs (86 atoms): 669 to 918 s each on 16 vCPUs (AMD EPYC, Intel Xeon)."]}